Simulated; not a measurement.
{"formula": "MgVRhIr", "space_group": "P4mm", "property": "Mössbauer parameters", "of": {"nucleus": "193Ir"}, "method": {"name": "r²SCAN", "program": "dft", "known_error": "These runs use the DFT code's usual PAW data, as the ground state did."}, "notes": ["The hyperfine field rests on the calculated magnetic order, leaves out its orbital and dipolar parts, which can be as large, and isn't given as a value. It has hardly been tested at this nucleus, and may be several times off.", "Spin–orbit coupling is left out, which can move the gradients at and beside Ir. In our tests it moved some heavy elements' by next to nothing, and Bi's in Bi₂Se₃ by over half.", "The gradients are those of the magnetic state, whose order, uneven filling of the orbitals or slight distortion can give a site a gradient or an asymmetry that the structure's symmetry forbids.", "The remaining notes are on the crystal's structure and ground state.", "r²SCAN can give a metal moments that are too large, or that the real one lacks, and can choose the wrong order."], "caution": "The crystal's structure or ground state is in some doubt; see the notes after the results.", "structure": {"cell": {"a": 2.915, "c": 6.735}, "sites": [["Mg", "1a", 0, 0, 0], ["V", "1a", 0, 0, 0.4986], ["Rh", "1b", 0.5, 0.5, 0.2663], ["Ir", "1b", 0.5, 0.5, 0.7283]], "relaxed_in": "r²SCAN", "starting_structure": "a calculated one from the Alexandria database"}, "values": {"sites": {"Ir": {"isomer_shift_mm_per_s": 0.9, "quadrupole_splitting_mm_per_s": 2.32, "Vzz_1e21_V_per_m2": 15.0, "asymmetry": 0, "Vzz_axis": "along c", "contact_hyperfine_field_T": null}}}, "ground_state": {"method": "r²SCAN", "program": "dft", "energy_above_hull_meV_per_atom": 35, "magnetic_order": "ferromagnetic", "kind_of_order_is_decided_in_this_method": false}, "notes_on_the_results": {"notes": ["The parameters are for atoms at rest. Velocities are for the γ ray of 73 keV. The splitting has the sign of eQVzz, for the ground level's tabulated quadrupole moment Q of +751 mb (Stone, IAEA, INDC(NDS)-0833, 2021).", "At Ir the calculation gives a contact hyperfine field of −21.7 T, counted as positive along the crystal's net spin moment.", "By Löwdin's projections in the DFT code, Ir's d orbitals hold 8.18 electrons, and dxy + dx²−y² − (dxz + dyz)/2 − dz² is −0.13, with z along the axis of Vzz. These counts move charge from anions to cations, so they compare only between sites with like neighbours, and to about 0.03 electron. A positive imbalance makes Vzz more positive, but uneven p orbitals, which aren't counted, often outweigh it.", "The isomer shift is against Ir metal, from the density at the nucleus by a straight line that is fitted to the measured shifts of 7 sites. So few sites make the known error itself unsure, and five of them are complex ions, which we calculated in salts of our own choice.", "The remaining notes are on the crystal's structure and ground state.", "The magnetic order is undecided, since the lowest states are too close to rank with confidence."]}, "run_times": {"this_property": ["r²SCAN single point with electric field gradients (4 atoms, 17,248 k-points, spin-polarised): 61 s on 16 vCPUs (Intel Xeon).", "r²SCAN single point with electric field gradients on a coarser k-mesh as a check (4 atoms, 7,056 k-points, spin-polarised): 2.4 min on 4 vCPUs (Intel Xeon).", "r²SCAN single point (4 atoms, 4,096 k-points, spin-polarised): 2.2 min on 4 vCPUs (AMD EPYC).", "Together these used 35 vCPU-minutes."]}}